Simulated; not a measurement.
{"formula": "MgAs4", "space_group": "P4_12_12", "property": "orbital make-up of the electronic states", "method": {"name": "r²SCAN, with Löwdin's projections of the states", "program": "our DFT code", "known_error": "In our tests on 61 crystals, our DFT code and VASP agreed within 0.05 eV on a centre and 1 point on a share nine times in ten, but another choice of orbitals often changes a share by 10 to 60% of itself, and typically moves a centre by 0.1 eV, or by 0.3 for an early metal's d and 0.7 for a metal's p."}, "notes": ["Our DFT code projects the states on free atoms' orbitals, made orthogonal by Löwdin's method, and our own script averages over energy, so counts and shares are approximate.", "A shell's centre is the mean energy of the middle 80% of its filled states, over all its element's atoms, and its marks are the means around their 10% and 90% points. Its count includes its share of the bonds, so a formally empty shell has one too.", "Energies are from the valence-band top, and states are counted down to −17 eV. A shell may have gaps between its marks, so its centre is a mean and needn't be a level. Weight in a distant band can pull a mark far out, and the centre too.", "The shares of the highest filled and the lowest empty state are means over any states that are degenerate with them. Those within 0.3 eV can differ, since a flatter band nearby can outweigh that state.", "The rest of the states lies in shells that aren't named, such as most elements' outer s, or in no orbital, as between the atoms. Most metals' empty p shells aren't projected on, so their neighbours' counts and shares take in part of that weight.", "The remaining notes are on the crystal's structure and ground state.", "The gap in r²SCAN is typically 20 to 30% too narrow, by our tests."], "values": {"filled_shells": {"As 4s": {"electrons_per_atom": 1.7, "centre_eV": -10.61, "lower_mark_eV": -13.7, "upper_mark_eV": -5.1}, "As 4p": {"electrons_per_atom": 3.5, "centre_eV": -2.98, "lower_mark_eV": -7.8, "upper_mark_eV": -0.7}}, "shares_within_0.3_eV_of_the_valence_band_top_percent": {"As 4p": 93, "As 4s": 4, "the rest": 3}, "shares_within_0.3_eV_of_the_conduction_band_bottom_percent": {"As 4p": 79, "As 4s": 10, "the rest": 10}, "shares_of_the_highest_filled_state_percent": {"As 4p": 96, "As 4s": 1, "the rest": 3}, "shares_of_the_lowest_empty_state_percent": {"As 4p": 81, "As 4s": 11, "the rest": 8}}, "structure": {"cell": {"a": 5.435, "c": 15.895}, "sites": [["Mg", "4a", 0.1974, 0.1974, 0], ["As", "8b", 0.0205, 0.9007, 0.1251], ["As", "8b", 0.0692, 0.676, 0.7975]], "relaxed_in": "r²SCAN", "starting_structure": "a measured one from the Crystallography Open Database"}, "ground_state": {"method": "r²SCAN", "program": "our DFT code", "energy_above_hull_meV_per_atom": 0, "magnetic_order": "none"}, "run_times": {"this_property": ["Our DFT code, r²SCAN single point with density of states (20 atoms, 75 k-points, 400-point k-mesh for the density of states): 50 s on 16 vCPUs (AMD EPYC)."]}}